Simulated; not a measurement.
{"formula": "GdPdZn", "space_group": "P-62m", "property": "orbital make-up of the electronic states", "method": {"name": "r²SCAN, with Löwdin's projections of the states", "program": "our DFT code", "known_error": "In our tests on 61 crystals, our DFT code and VASP agreed within 0.05 eV on a centre and 1 point on a share nine times in ten, but another choice of orbitals often changes a share by 10 to 60% of itself, and typically moves a centre by 0.1 eV, or by 0.3 for an early metal's d and 0.7 for a metal's p."}, "notes": ["Our DFT code projects the states on free atoms' orbitals, made orthogonal by Löwdin's method, and our own script averages over energy, so counts and shares are approximate.", "A shell's centre is the mean energy of the middle 80% of its filled states, over all its element's atoms, and its marks are the means around their 10% and 90% points. Its count includes its share of the bonds, so a formally empty shell has one too.", "In our tests against measurement (in arXiv:1505.05245 and arXiv:2007.11150), r²SCAN put the d states of Zn and Cd 1.6 to 3.2 eV too high.", "r²SCAN puts Gd's filled 4f states about 3 eV too high, and its empty ones too low.", "Energies are from the Fermi level, and states are counted down to −12 eV, or −17 for Gd 5d and Zn 3d. A shell may have gaps between its marks, so its centre is a mean and needn't be a level. Weight in a distant band can pull a mark far out, and the centre too.", "Densities of states are of both spins, and are converged to about 5%, except beside narrow peaks and in dips. Those at the Fermi level are averaged over about 0.1 eV, so beside a steep edge they take in its tail.", "The rest of the states lies in shells that aren't named, such as most elements' outer s, or in no orbital, as between the atoms. Most metals' empty p shells aren't projected on, so their neighbours' counts and shares take in part of that weight.", "The d shell of Gd is wide enough to take in part of the neighbours' states, so its weight in the filled states and at the Fermi level can be too high.", "These states are calculated without spin–orbit coupling, which would split Gd 4f.", "The remaining notes are on the crystal's structure and ground state.", "A real form can lie above another if it is made at high pressure or temperature. DFT can also misrank two forms, as r²SCAN puts rutile above anatase, and hcp Co above bcc.", "A non-collinear magnetic order, of which none was calculated, may be lower.", "r²SCAN can choose the wrong magnetic order in a metal."], "caution": "The crystal's structure or ground state is in some doubt; see the notes after the results.", "structure": {"cell": {"a": 7.306, "c": 3.866}, "sites": [["Gd", "3f", 0.4068, 0, 0], ["Pd", "1a", 0, 0, 0], ["Pd", "2d", "1/3", "2/3", 0.5], ["Zn", "3g", 0.753, 0, 0.5]], "relaxed_in": "r²SCAN", "starting_structure": "a calculated one from the Materials Project"}, "values": {"filled_shells": {"Gd 5d": {"electrons_per_atom": 2.3, "centre_eV": -2.36, "lower_mark_eV": -5.2, "upper_mark_eV": -0.2}, "Gd 4f": {"electrons_per_atom": 7.1, "centre_eV": -5.41, "lower_mark_eV": -5.5, "upper_mark_eV": -5.3}, "Pd 4d": {"electrons_per_atom": 9.3, "centre_eV": -3.49, "lower_mark_eV": -4.5, "upper_mark_eV": -2.7}, "Zn 3d": {"electrons_per_atom": 10.0, "centre_eV": -7.24, "lower_mark_eV": -7.4, "upper_mark_eV": -7.1}}, "states_at_the_fermi_level_per_eV_per_atom": 0.64, "mean_states_per_eV_per_atom_in_ranges_from_the_fermi_level": {"−1.5 to 0 eV": 0.43, "−0.3 to 0 eV": 0.64, "0 to 0.3 eV": 0.59, "0 to 1.5 eV": 0.62}, "shares_at_the_fermi_level_percent": {"Gd 5d": 53, "Pd 4d": 7, "Gd 4f": 3, "the rest": 36}, "states_at_the_fermi_level_per_eV_per_atom_of_its_element": {"Gd 5d": 1.02, "Gd 4f": 0.06, "Pd 4d": 0.14, "Zn 3d": 0.007}}, "ground_state": {"method": "r²SCAN", "program": "our DFT code", "energy_above_hull_meV_per_atom": 10, "magnetic_order": "antiferromagnetic"}, "notes_on_the_results": {"notes": ["Within 1.5 eV of the Fermi level the density of states, per eV and atom and averaged over about 0.1 eV, is highest (1.48) at the upper end of that range. Within 1.5 eV of the Fermi level it is lowest (0.20) at −0.95 eV.", "The remaining notes are on the crystal's structure and ground state.", "The crystal lies 10 meV per atom above another structure of this formula, one built by analogy with a form of CePdZn, in space group Pnma."]}, "run_times": {"this_property": ["Our DFT code, r²SCAN single point with density of states (18 atoms, 6×6×6 k-mesh, 11×11×11 k-mesh for the density of states, spin-polarised): 5.3 min on 16 vCPUs (AMD EPYC)."]}}